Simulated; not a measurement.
{"formula": "Ba2InGaO5", "space_group": "Imma", "property": "point defect", "of": {"defect": "N on O's site", "site": ["O", "4c", 0.25, 0.25, 0.25]}, "method": {"name": "r²SCAN supercell at one k-point, searched from several starting structures in PBEsol, corrected for its size, and set against HSE06's band edges", "program": "VASP 6.6.1, with our DFT code for the band edges and the permittivity, and pydefect 0.10.1 for the correction", "known_error": "Twenty-four acceptors' levels were 0.26 eV from measured ones on average, and mostly too deep; formation energies were 0.5 eV off for Schottky and Frenkel pairs, nearly all in halides, and a like calculation of neutral oxygen vacancies was 0.8 eV off."}, "notes": ["Charges from +1 to −1 were calculated, in a supercell of 90 atoms whose images lie 12.2 Å apart. There, at one mean-value k-point, away from Γ, VASP relaxed nine defect structures with PBEsol, and then, with r²SCAN, the best at each charge that the defect held. A relaxation stops, often at its first step in the second functional, once it is predicted to gain under 4 meV more in the first or 8 meV in the second, and that gain is counted. One that runs out of steps may have up to 50 meV left. The size correction (after Kumagai and Oba) uses a static permittivity of 14.2 to 20.0 by axis. Of three sites it is on the one that is lowest at a charge of −1, by 0.30 and 0.71 eV in PBEsol. Its other charges were started only there, and on another site its levels may differ.", "N₂ and O₂ are taken as no richer than at 1000 K and 1 bar, and all else is at 0 K.", "The remaining notes are on the crystal's structure and ground state.", "The gap of an oxide of Zn, Cd, In or tetravalent Sn in r²SCAN is often half the real one."], "caution": "Some of these results are doubtful; see the notes after them.", "structure": {"cell": {"a": 5.939, "b": 15.535, "c": 6.136}, "sites": [["Ba", "8h", 0, 0.1191, 0.5057], ["In", "4a", 0, 0, 0], ["Ga", "4e", 0, 0.25, 0.0651], ["O", "4c", 0.25, 0.25, 0.25], ["O", "8g", 0.25, 0.0113, 0.25], ["O", "8h", 0, 0.1459, 0.9296]], "relaxed_in": "r²SCAN", "starting_structure": "a calculated one from the Materials Project"}, "values": {"host_band_gap_eV": 2.91, "stable_charges": [0, -1], "transition_levels": [{"charges": "0/-1", "above_valence_band_eV": 1.35, "below_conduction_band_eV": 1.56}], "formation_energy_with_fermi_level_at_valence_band_top_eV": {"0": 2.59, "-1": 3.94}, "formation_energy_with_fermi_level_in_mid_gap_eV": 2.48, "growth_for_these_energies": {"favours_the_defect": "most", "chemical_potentials_from_elements_at_0_K_eV": {"N": -1.03, "O": -3.3}, "in_equilibrium_with": ["N₂ gas at 1000 K and 1 bar", "solid Ba₄Ga₂O₇ from the Materials Project", "solid Ba₃Ga₄O₉ from the Materials Project", "solid BaIn₄ from the Materials Project"]}, "unpaired_electrons": {"0": 1, "-1": 0}, "capture_of_a_carrier": {"charge_before": 0, "captures": "electron", "zero_phonon_line_eV": 1.56, "relaxation_energy_eV": 0.95, "mean_phonon_energy_meV": 50, "huang_rhys_factor": 18.9, "classical_barrier_to_nonradiative_capture_eV": 0.1, "emission_peak_if_radiative_eV": 0.61, "emission_width_at_300_K_eV": 0.59}}, "ground_state": {"method": "r²SCAN", "program": "our DFT code", "energy_above_hull_meV_per_atom": 0, "magnetic_order": "none"}, "notes_on_the_results": {"notes": ["Aligned by the mean electrostatic potential, HSE06's valence-band top lies 0.60 eV below r²SCAN's, and its conduction-band bottom 0.23 eV above r²SCAN's, whose gap is 2.08 eV with the supercell's settings. Unless it is said below, a deep level stays put while those edges move, so its depth changes by that edge's shift.", "At a charge of −1, it has 2 Ga at 1.83 Å, where O had 2 Ga at 1.87 Å. At a charge of 0, with one unpaired electron and 77% of the atoms' spin on one N, it has 2 Ga at 1.90 Å, where O had 2 Ga at 1.87 Å.", "At a charge of 0 the defect can capture an electron from the conduction-band bottom, which frees 1.56 eV. The atoms then move, by 2.6 amu^½ Å in mass-weighted distance, and give 0.95 eV to phonons, so the emission peaks at 0.61 eV. Of that relaxation, 0.34 eV is the correction for the cell's size, mostly for the ions' polarisation beyond it. The motion and its forces are only those within the cell. By the forces that set off that motion, the phonons' mean energy is 50 meV, and so the Huang–Rhys factor is 19. That makes the band 0.51 eV wide at half its height in the cold, and 0.59 eV at 300 K. The two states' parabolas cross 0.10 eV up, which is the classical barrier to capture without light. Any error in HSE06's gap passes into these energies. Stiff modes rule the phonons' mean energy, so the Huang–Rhys factor is a lower bound. In our tests in GaN, this method's emission peaks were 0.15 to 0.9 eV too low.", "With the Fermi level at the valence-band top, the formation energy is 4.28 eV at a charge of +1. By these runs that charge is never stable, and in a larger cell the defect may not keep it.", "Only the nearest neighbours are listed, so longer bonds may be left out. HSE06 often makes so wide a gap too narrow, by a few tenths of an eV or, in the widest, by over 2 eV, so levels may lie further from one edge or both than is given, and one just inside the true gap may be missed. The edges' error also passes into the formation energies of charged states, and of those with a shallow or localised carrier.", "The remaining notes are on the crystal's structure and ground state.", "The crystal's relaxation began in space group Ima2 with 18 atoms in the primitive cell, and ended within 0.03 Å of the higher symmetry of space group Imma."]}, "run_times": {"this_property": ["Our DFT code, r²SCAN single point, 2 runs (18 atoms): 20 s (32 k-points) and 43 s (144 k-points) on 4 vCPUs (AMD EPYC).", "Our DFT code, HSE06 single point (18 atoms, 32 k-points): 62 s on 16 vCPUs (AMD EPYC).", "Our DFT code, r²SCAN single point with band energies (18 atoms, 64 k-points, bands at 4 k-points): 27 s on 4 vCPUs (AMD EPYC).", "Our DFT code, r²SCAN DFPT Γ-point phonons, permittivity and Born charges with their ground state (18 atoms, 64 k-points, further k-points of its own for the field's response): 2.1 min on 16 vCPUs (Intel Xeon).", "pydefect, finite-size charge corrections, 11 runs: 2 to 3 s each on 4 vCPUs, summing to 26 s.", "Its runs, timed or not, include those on the perfect crystal, and any on an element, but not those behind its hull of competing phases."]}}